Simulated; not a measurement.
{"formula": "AgGaO2", "space_group": "R-3m", "property": "relaxed structure and ground state", "method": {"name": "r²SCAN", "program": "dft", "in_general": "The crystal is relaxed with density functional theory in a plane-wave PAW code, using r²SCAN, a meta-GGA functional, with spin. DFT starts from a learned potential's guess (PET-MAD or PET-OMat) where that lies near the starting structure, and from the starting structure too where the guess goes far. A few collinear magnetic orders are tried wherever a moment survives, and the relaxation keeps the starting symmetry unless such an order lowers it. All this is at 0 K, for perfectly ordered crystals, without zero-point energy, spin–orbit coupling, a Hubbard U or long-range dispersion forces."}, "values": {"volume_Å3_per_atom": 11.97, "density_g_per_cm3": 7.27, "formation_energy_eV_per_atom": -1.423, "cohesive_energy_eV_per_atom": 4.27, "band_gap_eV": 1.1, "least_direct_gap_eV": 2.32, "magnetic_order": "none"}, "structure": {"cell": {"a": 2.984, "c": 18.626}, "sites": [["Ag", "3a", 0, 0, 0], ["Ga", "3b", 0, 0, 0.5], ["O", "6c", 0, 0, 0.1128]], "relaxed_in": "r²SCAN", "starting_structure": "a calculated one from the Open Quantum Materials Database", "before_relaxation": {"space_group": "R-3m", "cell": {"a": 2.991, "c": 18.741}, "sites": [["Ag", "3a", 0, 0, 0], ["Ga", "3b", 0, 0, 0.5], ["O", "6c", 0, 0, 0.1125]]}}, "notes_on_the_results": {"notes": ["Relaxed AgGaO₂: space group R-3m, 4 atoms in the primitive cell, 11.97 Å³ per atom, 7.27 g/cm³", "Neighbours: Ag has 2 O at 2.10 Å (180° apart) and 6 Ag at 2.98 Å. Ga has 6 O at 1.99 Å [GaO₆ octahedron, angles 83 to 97°]. O has 3 Ga at 1.99 Å and 1 Ag at 2.10 Å. The shortest Ga–Ga distance is 2.98 Å and Ag–Ga 3.55 Å.", "Formation energy: −1.423 eV per atom, from fcc Ag (space group Fm-3m), α-Ga (space group Cmce) and O₂ molecules.", "Magnetism: no moments. No lower state came from starting with parallel or opposed spins.", "Band gap (r²SCAN): 1.10 eV, indirect, from the zone-boundary point k = (0, 0.5, 1) to Γ. The least direct gap is 2.32 eV, at Γ. Here k is in the reciprocal axes of the conventional cell."]}, "run_times": {"this_calculation": ["r²SCAN single point, 5 runs: from 3 s (4 atoms, 200 k-points, light settings) to 6 s (8 atoms, 100 k-points, spin-polarised, light settings) on 4 vCPUs, summing to 22 s.", "r²SCAN relaxation (4 atoms, 256 k-points, 6 steps): 5 s on 4 vCPUs (Intel Xeon 6975P-C).", "r²SCAN single point with band energies, 2 runs (4 atoms, 256 k-points): 6 s (bands at 150 k-points) and 6 s (bands at 21 k-points) on 4 vCPUs (AMD EPYC).", "Together these used 2.6 vCPU-minutes."]}}